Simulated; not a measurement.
{"material": "amorphous Zn₄₀Sn₂₃Al₂₁In₁₆ oxide", "nominal_atomic_percent": {"Al": 8.7, "In": 6.63, "O": 58.59, "Sn": 9.52, "Zn": 16.56}, "how_its_cells_were_made": "The learned potential PET-MAD-S 1.6 cooled 6 melts of about 102 atoms (starting temperature 3200 to 4000 K) at 71 to 88 K/ps, with its pressure corrected to DFT's, to 45% of their starting temperature, and then to 300 K in a few ps. VASP, in r²SCAN+rVV10 without spin, then relaxed each glass's atoms and volume at 0 K. Springs kept the hot anions from pairing. So fast a quench leaves more disorder than a real glass has, and the composition may really crystallise or unmix.", "cell": "Number 2 of 6. One cell's values scatter about the glass's.", "atoms_in_the_cell": {"Al": 9, "In": 7, "O": 59, "Sn": 9, "Zn": 17}, "structure": {"method": "A learned potential's quench, last relaxed in r²SCAN+rVV10 by our DFT code.", "cubic_cell_side_angstrom": 10.674, "positions_angstrom": {"Al": [[6.28, 10.16, 9.55], [7.38, 1.58, 2.44], [0.41, 4.41, 9.35], [9.02, 4.05, 3.9], [7.39, 6.1, 5.83], [1.01, 8.85, 7.08], [10.12, 6.51, 7.88], [10.62, 3.16, 1.04], [3.55, 6.82, 1.56]], "In": [[2.4, 9.05, 4.06], [0.26, 1.08, 9.09], [10.17, 0.16, 4.51], [10.22, 8.44, 2.33], [3.27, 10.32, 8.93], [7.23, 9.32, 4.69], [1.84, 7.57, 9.77]], "O": [[8.56, 8.84, 1.15], [6.08, 8.73, 3.03], [4.83, 3.43, 1.46], [9.08, 8.38, 4.08], [5.1, 6.39, 2.23], [5.14, 9.18, 8.45], [6.83, 4.73, 6.81], [10.27, 3.97, 2.62], [3.46, 0.55, 2.08], [5.12, 2.43, 5.57], [6.21, 6.15, 9.23], [1.21, 10.54, 7.71], [2.6, 8.3, 7.83], [0.96, 3.07, 8.21], [8.92, 0.79, 2.88], [5.98, 8.85, 0.3], [3.87, 5.04, 6.92], [7.45, 5.78, 1.29], [1.43, 3.88, 0.17], [3.43, 8.43, 2.32], [0.98, 5.96, 8.83], [10.58, 10.23, 10.66], [5.65, 10.27, 5.74], [6.99, 3.67, 9.56], [3.61, 6.77, 10.49], [1.25, 2.11, 1.94], [10.55, 8.33, 8.36], [0.76, 6.95, 6.45], [10.56, 4.55, 5.15], [0.5, 1.87, 5.46], [8.31, 5.64, 4.29], [0.82, 10.03, 2.74], [9.28, 1.73, 7.93], [8.88, 6.77, 6.56], [2.15, 1.27, 10.06], [3.6, 7.7, 5.25], [6.6, 0.98, 8.47], [3.52, 1.22, 7.58], [9.83, 4.62, 0.06], [8.59, 2.93, 5.25], [0.55, 6.88, 3.31], [8.54, 10.53, 5.72], [5.96, 0.71, 2.95], [4.4, 3.4, 9.33], [9.8, 2.02, 10.67], [9.67, 4.65, 8.07], [7.29, 1.37, 0.67], [7.54, 3.31, 2.88], [2.52, 9.36, 10.62], [2.88, 3.46, 3.78], [2.45, 5.51, 1.96], [3.0, 0.18, 4.78], [4.94, 0.37, 10.46], [0.22, 7.46, 0.55], [8.86, 6.83, 9.28], [8.04, 9.78, 9.21], [5.69, 4.9, 4.34], [6.35, 7.5, 5.61], [0.74, 9.32, 5.38]], "Sn": [[2.82, 3.53, 1.75], [8.0, 5.29, 10.08], [5.43, 4.64, 8.22], [9.45, 8.59, 10.02], [10.04, 3.19, 6.69], [1.76, 0.21, 1.11], [6.13, 4.69, 2.41], [10.09, 6.72, 4.93], [4.95, 9.98, 1.7]], "Zn": [[5.36, 1.11, 7.0], [8.14, 0.13, 7.49], [4.67, 0.89, 4.37], [6.75, 3.3, 5.4], [9.06, 0.35, 0.96], [5.08, 7.14, 4.08], [0.5, 5.75, 1.63], [2.08, 0.88, 6.25], [8.06, 2.08, 9.54], [4.84, 8.69, 6.53], [4.06, 4.08, 5.18], [2.71, 6.58, 6.69], [5.46, 2.25, 10.56], [2.8, 2.68, 8.71], [1.03, 3.24, 4.09], [5.09, 7.63, 9.67], [6.98, 7.7, 1.61]]}}, "density": {"method": "The volume that VASP's r²SCAN+rVV10 gave after the learned potential's quench.", "known_error": "It was 4% from the measured density (root mean square) in 45 oxide glasses and dense films.", "g_per_cm3": 5.69}, "thermal_conductivity": {"method": "Calculated by the harmonic theory of Allen and Feldman, in r²SCAN+rVV10 without spin, by our plane-wave PAW DFT code. That relaxed the cell's atoms again at its volume, to 0.003 eV/Å, and found its force constants by perturbation theory, at 500 eV and Γ. They were interpolated to 4×4×4 wavevectors, with the long-ranged forces of the Born charges. A mode's diffusivity sums its couplings to the others by the heat flux, and we gave that sum's delta function a Gaussian's standard deviation of 1.1 meV, which is four spacings of the lower half of the modes. The modes have Bose–Einstein statistics, and the structure is frozen at every temperature. Anharmonicity, the long free paths of sound waves, any electrons' heat and a film's interfaces are left out.", "known_error": "It usually reads low, and it failed its check on films. For about 55 bulk oxide glasses at room temperature, it gave a median 0.8 of the measured value, and 0.65 to 1.1 for eight in ten. About a quarter of those were measured as diffusivities, which we multiplied by our own heat capacities. For 19 oxide and nitride films the median was 0.8 too, but that range was 0.5 to 1.6, and it predicted the changes between one laboratory's films no better than assuming none. In–Zn and In–Ga–Zn oxides read 0.45 to 0.75, and no oxide of Hf or Zr could be checked. Other temperatures are nearly unchecked, and the cold values can be much lower still, as Si₃N₄'s was at 100 K.", "at_300_k_w_per_m_k": 0.85, "along_x_y_and_z_at_300_k_w_per_m_k": [0.823, 0.795, 0.932], "by_temperature_w_per_m_k": {"100 K": 0.456, "150 K": 0.611, "200 K": 0.72, "250 K": 0.797, "300 K": 0.85, "400 K": 0.915, "500 K": 0.95, "600 K": 0.972}}, "dielectric_response": {"method": "Perturbation theory in r²SCAN+rVV10 by our DFT code, on a shifted 2×2×2 mesh, with the ions' part from the harmonic modes at Γ. One soft mode can dominate that part in a cell.", "known_error": "These weren't themselves checked against measurements. In 356 oxide cells both constants were a median 2% above those of a method in VASP, whose static constant erred by about 25% against measured oxides. That one was 1.6 to 1.8 times too high for five of nine films with much La or Zr, and only 0.4 to 0.6 of the four highest measured constants, those of Nb₂O₅, SrTa₂O₆, LaLuO₃ and a bismuth borate.", "electronic_dielectric_constant": 3.96, "static_dielectric_constant": 13.4, "mean_born_charges_e": {"Al": 2.84, "In": 3.15, "O": -2.04, "Sn": 3.99, "Zn": 2.15}}, "run_times": ["r²SCAN+rVV10 relaxation, perturbation theory with a field and Allen–Feldman sums in our DFT code (101 atoms): 525 s on 16 vCPUs (AMD EPYC)."]}